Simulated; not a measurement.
{"layers_of": "H", "formula": "H", "series": "Only the coverage changes.", "face": "Cu(111)", "about": "Part of a network of reactions for the thermal atomic layer deposition of Cu on itself. The slab was cut from the crystal at rev-vdW-DF2's lattice (a = 3.608 Å), and is 6.2 Å thick, with its lowest 50% of atoms held. In rev-vdW-DF2's tests of this slab with Cl, CO and an adatom, a finer k-mesh than the energies' moved an energy of adsorption by up to 0.02 eV (1.4%), a wider cell (where the site was the same) by 0.03 eV (2.2%), and more held layers by 0.04 eV (3.0%), where the percentages are of those energies' mean size.", "method": "Plane-wave PAW DFT in our DFT code. rev-vdW-DF2 made the structures and vibrations, from starts that learned potentials proposed, and r²SCAN+rVV10, optB88-vdW and RPBE are single points on those structures. optB88-vdW is close kin to rev-vdW-DF2, so their agreement shows little. RPBE has no dispersion, so it binds large fragments too weakly, to the slab and to each other. A star marks what is adsorbed. Energies are electronic, with no zero-point energy unless they say so. PET-MAD ran with D3 dispersion. The slab is Cu64, with its lowest 32 atoms held, in a cell of 0.90 nm² by 20 Å, with a dipole correction. Its k-mesh is 2×2 shifted for structures and 4×4 shifted for energies, which are extrapolated from a Gaussian smearing of 0.2 eV. Each energy had a search for lower electronic states. rev-vdW-DF2's also tested for a magnet, and the other methods have spin only where it found one. Each layer is the lowest that was found with every copy whole and touching the slab, and with no atom of the slab over about 1.8 Å from its site. It has to repeat with the cell, so an order that doesn't fit is missed. Copies may not come within bonding distance, of about 1.25 single bonds, except by metal, Si or B atoms, or as bare P. Nothing here tests a layer against breaking up, or against a compound of the film.", "known_errors": ["Against 9 binding energies of H, O and small molecules on Ru, Rh and Ir, derived from measurements, the mean absolute error was 0.33 eV (29% of the mean size) in rev-vdW-DF2, 0.49 (43%) in r²SCAN+rVV10, 0.33 (29%) in optB88-vdW and 0.29 (25%) in RPBE. In rev-vdW-DF2, all of them were too strong. RPBE's error is mostly that of NH₃ and two alkanes, which it binds too weakly or not at all. In rev-vdW-DF2, 7 differences between them of over 0.2 eV (0.61 on average) were 25% off, and 100% had the right sign. So rev-vdW-DF2 missed our pass mark (0.2 eV and 25%, with differences under 50% off and 85% right in sign). Trends between faces are barely tested. No measured case had a halogen, a precursor or a large ligand, or was on Mo or a compound.", "Against the 7 densest layers seen in vacuum on Ru and Rh, the mean absolute error was 0.10 of a layer (17% of the mean size) in rev-vdW-DF2, 0.14 (23%) in r²SCAN+rVV10, 0.10 (17%) in optB88-vdW and 0.08 (14%) in RPBE. Ours end where one more molecule binds by under 30 kT, partly at assumed temperatures, and Cl's and Br's were 56% and 31% too dense in rev-vdW-DF2, though slow sticking may limit the measured ones. Against 2 measured falls of binding with coverage on Ru, the mean absolute error was 0.18 eV (41% of the mean size) in rev-vdW-DF2, 0.15 (34%) in r²SCAN+rVV10, 0.18 (40%) in optB88-vdW and 0.07 (16%) in RPBE. So rev-vdW-DF2 met our pass mark (20% in the layers, and 0.2 eV and 50% in the falls). No measured case was of a large ligand, or on Mo or a compound.", "For 42 random fragments and faces, a search twice as long from another seed differed by 0.010 eV a copy on average over 216 counts (4% of their mean change with coverage), and 0.24 at worst, where no atom of the slab had moved by over 0.8 Å. Where one had, it was 0.037 eV a copy on average over 69 counts (11% of their mean change with coverage), and 0.23 at worst.", "In 54 random cases with no spin in the narrower cells, VASP's r²SCAN+rVV10 gave the changes in a copy's mean energy with coverage within 0.011 eV of this program's on average (2.4% of their mean size), and 0.05 eV at worst."], "search": "At each count the learned potential PET-MAD began 64 to 96 relaxations, of ordered and random arrangements and of changes to the lowest. Another learned potential also ranked the lowest, with short anneals. DFT relaxed up to 4 of each count, and a lower one may exist.", "reaction": "½ H2(g) → H*", "how_to_read": "A further copy's energy is the mean for those added since the row before. Structures have z from the clean slab's highest atom. Only the last listed copy vibrates, with everything else still, and it needn't be a typical one.", "clean_face_in_rev-vdW-DF2": {"sides_Å": [[10.2, 0.0], [-5.1, 8.84]], "repeats_of_its_smallest_cell": 16, "work_function_eV": 5.02, "highest_atoms_Å": "Cu -0.03 1.49 -2.06; Cu -1.30 3.70 -2.06; Cu -2.58 5.91 -2.06; Cu -3.85 8.12 -2.06; Cu 2.52 1.49 -2.06; Cu 1.25 3.70 -2.06; Cu -0.03 5.91 -2.06; Cu -1.30 8.12 -2.06; Cu 5.08 1.49 -2.06; Cu 3.80 3.70 -2.06; Cu 2.52 5.91 -2.06; Cu 1.25 8.12 -2.06; Cu 7.63 1.49 -2.06; Cu 6.35 3.70 -2.06; Cu 5.07 5.91 -2.06; Cu 3.80 8.12 -2.06; Cu 1.24 0.75 0.00; Cu -0.03 2.96 0.00; Cu -1.31 5.17 0.00; Cu -2.58 7.38 0.00; Cu 3.80 0.75 0.00; Cu 2.52 2.96 0.00; Cu 1.24 5.17 0.00; Cu -0.03 7.38 0.00; Cu 6.35 0.75 0.00; Cu 5.07 2.96 0.00; Cu 3.80 5.17 0.00; Cu 2.52 7.38 0.00; Cu 8.90 0.75 0.00; Cu 7.62 2.96 0.00; Cu 6.35 5.17 0.00; Cu 5.07 7.38 0.00"}, "layers": [{"copies": 1, "per_nm²": 1.1, "each_further_copy_eV": {"rev-vdW-DF2": -0.2, "r²SCAN+rVV10": -0.36, "optB88-vdW": -0.16, "RPBE": -0.09, "range": "0.27 eV, 133% of their mean size (0.20 eV without RPBE)", "signs": "agree"}, "in_rev-vdW-DF2": {"copies_by_their_bonds": {"H to 3 Cu": 1}, "bonds_to_the_slab_Å": {"H–Cu": "1.74"}, "mean_bader_charge_e": -0.27, "work_function_eV": 5.01, "largest_move_of_a_slab_atom_Å": 0.06, "the_last_copy's_wavenumbers_cm-1": "818 835 1028", "structure_Å": "H 5.07 0.02 0.97"}}, {"copies": 4, "per_nm²": 4.4, "each_further_copy_eV": {"rev-vdW-DF2": -0.21, "r²SCAN+rVV10": -0.36, "optB88-vdW": -0.17, "RPBE": -0.08, "range": "0.28 eV, 137% of their mean size (0.19 eV without RPBE)", "signs": "agree"}, "mean_of_all_copies_eV": {"rev-vdW-DF2": -0.21, "r²SCAN+rVV10": -0.36, "optB88-vdW": -0.16, "RPBE": -0.08}, "in_rev-vdW-DF2": {"copies_by_their_bonds": {"H to 3 Cu": 4}, "bonds_to_the_slab_Å": {"H–Cu": "1.72 to 1.75"}, "to_the_nearest_other_copy_Å": "2.96 to 2.99", "mean_bader_charge_e": -0.27, "work_function_eV": 5.04, "largest_move_of_a_slab_atom_Å": 0.11, "the_last_copy's_wavenumbers_cm-1": "830 900 1026", "structure_Å": "H 3.78 6.63 0.95; H -1.29 6.63 0.99; H -3.88 8.13 1.02; H 1.25 2.25 0.95"}}, {"copies": 6, "per_nm²": 6.7, "each_further_copy_eV": {"rev-vdW-DF2": -0.21, "r²SCAN+rVV10": -0.35, "optB88-vdW": -0.16, "RPBE": -0.08, "range": "0.27 eV, 135% of their mean size (0.19 eV without RPBE)", "signs": "agree"}, "mean_of_all_copies_eV": {"rev-vdW-DF2": -0.21, "r²SCAN+rVV10": -0.36, "optB88-vdW": -0.16, "RPBE": -0.08}, "in_rev-vdW-DF2": {"copies_by_their_bonds": {"H to 3 Cu": 6}, "bonds_to_the_slab_Å": {"H–Cu": "1.72 to 1.75"}, "to_the_nearest_other_copy_Å": "2.94 to 2.96", "mean_bader_charge_e": -0.26, "work_function_eV": 5.05, "largest_move_of_a_slab_atom_Å": 0.1, "the_last_copy's_wavenumbers_cm-1": "823 886 1028", "structure_Å": "H 3.79 6.62 0.98; H -1.31 6.62 0.98; H 1.22 8.13 1.03; H 6.35 2.25 0.96; H -3.88 8.13 1.03; H 1.24 2.25 0.96"}}, {"copies": 8, "per_nm²": 8.9, "each_further_copy_eV": {"rev-vdW-DF2": -0.14, "r²SCAN+rVV10": -0.3, "optB88-vdW": -0.1, "RPBE": -0.01, "range": "0.29 eV, 211% of their mean size (0.20 eV without RPBE)", "signs": "too near zero to tell"}, "mean_of_all_copies_eV": {"rev-vdW-DF2": -0.19, "r²SCAN+rVV10": -0.34, "optB88-vdW": -0.15, "RPBE": -0.06}, "in_rev-vdW-DF2": {"copies_by_their_bonds": {"H to 3 Cu": 8}, "bonds_to_the_slab_Å": {"H–Cu": "1.70 to 1.75"}, "to_the_nearest_other_copy_Å": "2.60 to 2.89", "mean_bader_charge_e": -0.26, "work_function_eV": 5.06, "largest_move_of_a_slab_atom_Å": 0.13, "the_last_copy's_wavenumbers_cm-1": "845 1003 1043", "structure_Å": "H 1.24 8.12 1.01; H 3.79 3.70 1.01; H 10.14 0.03 0.97; H 1.25 2.28 0.99; H 3.77 6.60 0.99; H -1.30 6.70 0.99; H 6.32 2.18 0.99; H 7.59 4.45 0.97"}}, {"copies": 10, "per_nm²": 11.1, "each_further_copy_eV": {"rev-vdW-DF2": -0.21, "r²SCAN+rVV10": -0.36, "optB88-vdW": -0.17, "RPBE": -0.08, "range": "0.28 eV, 137% of their mean size (0.19 eV without RPBE)", "signs": "agree"}, "mean_of_all_copies_eV": {"rev-vdW-DF2": -0.2, "r²SCAN+rVV10": -0.35, "optB88-vdW": -0.15, "RPBE": -0.06}, "in_rev-vdW-DF2": {"copies_by_their_bonds": {"H to 3 Cu": 10}, "bonds_to_the_slab_Å": {"H–Cu": "1.69 to 1.76"}, "to_the_nearest_other_copy_Å": "2.65 to 2.93", "mean_bader_charge_e": -0.26, "work_function_eV": 5.08, "largest_move_of_a_slab_atom_Å": 0.23, "the_last_copy's_wavenumbers_cm-1": "947 955 1096", "structure_Å": "H 6.34 6.53 1.00; H -1.34 3.70 0.99; H 1.23 8.14 0.99; H 6.33 2.24 0.97; H -1.21 6.59 1.00; H 3.79 3.70 0.99; H 1.23 2.35 1.01; H 3.69 6.60 1.01; H 4.96 8.92 1.00; H -2.49 8.92 1.00"}}, {"copies": 12, "per_nm²": 13.3, "each_further_copy_eV": {"rev-vdW-DF2": -0.24, "r²SCAN+rVV10": -0.39, "optB88-vdW": -0.19, "RPBE": -0.08, "range": "0.31 eV, 138% of their mean size (0.20 eV without RPBE)", "signs": "agree"}, "mean_of_all_copies_eV": {"rev-vdW-DF2": -0.2, "r²SCAN+rVV10": -0.35, "optB88-vdW": -0.16, "RPBE": -0.07}, "in_rev-vdW-DF2": {"copies_by_their_bonds": {"H to 3 Cu": 12}, "bonds_to_the_slab_Å": {"H–Cu": "1.69 to 1.76"}, "to_the_nearest_other_copy_Å": "2.63 to 2.65", "mean_bader_charge_e": -0.26, "work_function_eV": 5.1, "largest_move_of_a_slab_atom_Å": 0.17, "the_last_copy's_wavenumbers_cm-1": "864 980 1085", "structure_Å": "H 6.44 6.59 0.98; H -1.31 2.33 0.99; H 2.45 8.90 0.97; H 5.14 1.45 0.98; H -1.31 8.02 1.00; H 3.79 3.78 0.98; H 1.15 3.75 1.00; H 3.79 6.56 0.97; H 10.24 0.06 0.97; H 2.45 1.45 0.98; H 1.15 6.60 0.99; H 6.43 3.75 1.00"}}, {"copies": 14, "per_nm²": 15.5, "each_further_copy_eV": {"rev-vdW-DF2": 0.11, "r²SCAN+rVV10": -0.06, "optB88-vdW": 0.17, "RPBE": 0.29, "range": "0.35 eV, 222% of their mean size (0.23 eV without RPBE)", "signs": "differ"}, "mean_of_all_copies_eV": {"rev-vdW-DF2": -0.16, "r²SCAN+rVV10": -0.31, "optB88-vdW": -0.11, "RPBE": -0.02}, "in_rev-vdW-DF2": {"copies_by_their_bonds": {"H to 3 Cu": 14}, "bonds_to_the_slab_Å": {"H–Cu": "1.68 to 1.75"}, "to_the_nearest_other_copy_Å": "2.49 to 2.83", "mean_bader_charge_e": -0.25, "work_function_eV": 5.1, "largest_move_of_a_slab_atom_Å": 0.13, "the_last_copy's_wavenumbers_cm-1": "926 1070 1115", "structure_Å": "H 6.27 2.22 0.97; H 1.25 6.64 0.92; H 4.99 0.07 0.97; H 0.07 0.07 0.97; H -1.34 6.72 0.97; H 7.62 4.44 0.96; H -3.83 6.71 0.96; H 5.04 4.38 0.96; H 2.52 1.49 0.99; H 2.53 4.32 0.97; H 0.01 4.38 0.95; H 2.53 8.86 0.92; H 3.81 6.64 0.92; H -1.24 2.23 0.95"}}, {"copies": 16, "per_nm²": 17.7, "each_further_copy_eV": {"rev-vdW-DF2": 0.13, "r²SCAN+rVV10": -0.01, "optB88-vdW": 0.19, "RPBE": 0.3, "range": "0.31 eV, 197% of their mean size (0.20 eV without RPBE)", "signs": "too near zero to tell"}, "mean_of_all_copies_eV": {"rev-vdW-DF2": -0.12, "r²SCAN+rVV10": -0.27, "optB88-vdW": -0.07, "RPBE": 0.02}, "in_rev-vdW-DF2": {"copies_by_their_bonds": {"H to 3 Cu": 16}, "bonds_to_the_slab_Å": {"H–Cu": "1.70"}, "to_the_nearest_other_copy_Å": "2.55", "mean_bader_charge_e": -0.24, "work_function_eV": 5.02, "largest_move_of_a_slab_atom_Å": 0.1, "the_last_copy's_wavenumbers_cm-1": "1034 1073 1079", "structure_Å": "H -1.30 6.64 0.94; H 3.81 2.22 0.94; H -0.02 8.85 0.94; H 6.36 2.22 0.94; H 2.53 4.43 0.94; H 8.91 2.22 0.94; H 1.26 6.64 0.94; H 2.53 8.85 0.94; H -0.02 4.43 0.94; H 3.81 6.64 0.94; H 7.63 4.43 0.94; H 5.08 4.43 0.94; H 6.36 6.64 0.94; H 5.08 8.85 0.94; H 1.26 2.22 0.94; H -2.57 8.85 0.94"}}, {"copies": 18, "per_nm²": 20.0, "each_further_copy_eV": {"rev-vdW-DF2": 1.25, "r²SCAN+rVV10": 1.19, "optB88-vdW": 1.35, "RPBE": 1.39, "range": "0.20 eV, 15% of their mean size (0.16 eV without RPBE)", "signs": "agree"}, "mean_of_all_copies_eV": {"rev-vdW-DF2": 0.03, "r²SCAN+rVV10": -0.11, "optB88-vdW": 0.08, "RPBE": 0.18}, "in_rev-vdW-DF2": {"copies_by_their_bonds": {"H to 3 Cu": 18}, "bonds_to_the_slab_Å": {"H–Cu": "1.65 to 1.76"}, "to_the_nearest_other_copy_Å": "1.60 to 2.55", "mean_bader_charge_e": -0.21, "work_function_eV": 4.74, "largest_move_of_a_slab_atom_Å": 0.18, "the_last_copy's_wavenumbers_cm-1": "995 1052 1082", "structure_Å": "H 3.93 6.72 0.97; H 6.48 2.30 0.97; H 3.66 2.29 0.97; H 2.51 4.29 0.97; H 5.08 1.47 1.06; H 2.53 5.89 1.06; H 5.09 8.85 0.92; H 8.91 2.24 0.92; H -1.30 6.64 0.91; H 1.11 6.71 0.96; H -2.60 8.84 0.96; H -0.05 4.43 0.96; H 7.64 0.02 1.03; H -0.04 8.70 0.97; H 1.25 2.23 0.91; H -2.57 4.44 0.92; H -3.84 6.65 0.92; H 5.09 4.44 1.04"}}, {"copies": 20, "per_nm²": 22.2, "each_further_copy_eV": {"rev-vdW-DF2": 1.26, "r²SCAN+rVV10": 1.25, "optB88-vdW": 1.35, "RPBE": 1.35, "range": "0.10 eV, 8% of their mean size (0.10 eV without RPBE)", "signs": "agree"}, "mean_of_all_copies_eV": {"rev-vdW-DF2": 0.15, "r²SCAN+rVV10": 0.03, "optB88-vdW": 0.21, "RPBE": 0.29}, "in_rev-vdW-DF2": {"copies_by_their_bonds": {"H to 3 Cu": 20}, "bonds_to_the_slab_Å": {"H–Cu": "1.66 to 1.75"}, "to_the_nearest_other_copy_Å": "1.62 to 2.55", "mean_bader_charge_e": -0.19, "work_function_eV": 4.46, "largest_move_of_a_slab_atom_Å": 0.19, "the_last_copy's_wavenumbers_cm-1": "861 953 1105", "structure_Å": "H 7.65 1.47 1.10; H 5.10 5.89 1.10; H -3.70 8.03 0.97; H -0.01 1.63 0.96; H 2.55 4.42 1.09; H 0.00 8.84 1.09; H 0.00 5.89 1.10; H 5.09 1.63 0.96; H -1.15 3.61 0.97; H -2.56 6.05 0.96; H -1.42 8.03 0.96; H 1.13 3.61 0.96; H 6.24 3.61 0.96; H 7.66 4.42 1.09; H 3.95 3.61 0.97; H 2.55 1.47 1.10; H 1.40 8.03 0.97; H 3.69 8.03 0.96; H 0.00 0.00 1.09; H 2.54 6.05 0.96"}}], "denser_layers": "With 21 copies PET-MAD's relaxations left no such layer: two copies came within bonding distance (32 starts). DFT didn't try that count. So the last row is where the search ended, and a real layer may saturate before or after it.", "lower_structures": ["In rev-vdW-DF2, with 18 in the cell, a start in which two copies came within bonding distance ended 2.62 eV a cell lower, so that layer is at best metastable.", "In rev-vdW-DF2, with 20 in the cell, a start in which two copies came within bonding distance ended 1.43 eV a cell lower, so that layer is at best metastable."], "whether_the_methods_agree_on_further_copies": {"margin_eV": 0.05, "on_each_member's_sign": {"agree": 7, "disagree": 1, "too_close_to_tell": 2}, "on_each_pair's_order": {"agree": 33, "disagree": 0, "too_close_to_tell": 12}}, "at_equilibrium": {"about": "Which of these counts, or none, has the lowest free energy under 10 Pa of H2 as an ideal gas. Every copy is given the last one's harmonic vibrations, or the nearest row's where that copy isn't bound as most are, with modes under 50 cm⁻¹ raised to that. The entropy of their arrangement is left out, so it's rough, and it says nothing of how fast the layer forms, or of whether it reacts instead.", "°C": [200, 300, 400], "copies": {"rev-vdW-DF2": [0, 0, 0], "r²SCAN+rVV10": [0, 0, 0], "optB88-vdW": [0, 0, 0], "RPBE": [0, 0, 0]}, "the_next_lowest_in_rev-vdW-DF2": ["1, at +0.29 eV a cell", "1, at +0.40 eV a cell", "1, at +0.51 eV a cell"]}, "run_times": ["a search for a fragment's layers with the learned potential PET-MAD (85 atoms): 2,514 s on 16 vCPUs (Intel Xeon).", "anneals by molecular dynamics, and relaxations with a learned potential, and not DFT, 10 runs (65 to 84 atoms): 81 to 137 s each on one shared H100.", "relaxations with a learned potential, and not DFT, 10 runs (65 to 84 atoms): 1 to 2 s each on one shared H100.", "rev-vdW-DF2 relaxation of a slab in our DFT code, 38 runs (64 to 84 atoms): 28 to 713 s each on 16 vCPUs (AMD EPYC, Intel Xeon).", "rev-vdW-DF2 single point on a slab in our DFT code, with a search for lower electronic states, 12 runs (64 to 84 atoms): 17 to 986 s each on 16 vCPUs (AMD EPYC, Intel Xeon).", "r²SCAN+rVV10 single point on a slab in our DFT code, with a search for lower electronic states, 11 runs (64 to 84 atoms): 114 to 663 s each on 16 vCPUs (AMD EPYC, Intel Xeon).", "optB88-vdW single point on a slab in our DFT code, with a search for lower electronic states, 11 runs (64 to 84 atoms): 35 to 162 s each on 16 vCPUs (AMD EPYC, Intel Xeon).", "RPBE single point on a slab in our DFT code, with a search for lower electronic states, 11 runs (64 to 84 atoms): 31 to 130 s each on 16 vCPUs (AMD EPYC, Intel Xeon).", "rev-vdW-DF2 force constants of an adsorbate by finite differences in our DFT code, 10 runs (65 to 84 atoms): 57 to 213 s each on 16 vCPUs (AMD EPYC, Intel Xeon)."]}